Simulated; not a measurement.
{"material": "amorphous Ge₂₀Sb₂₀Si₁₄Te₄₆", "nominal_atomic_percent": {"Ge": 20.0, "Sb": 20.0, "Si": 14.0, "Te": 46.0}, "how_its_cells_were_made": "A learned potential (a NEP) cooled 6 melts of about 100 atoms (starting temperature 1200 K) at 0.7 K/ps, under 0.3 GPa, and another, PET-MAD, annealed them. VASP, in r²SCAN+rVV10 without spin, then relaxed each glass's atoms and volume at 0 K. The melts were cooled under a load, which was chosen to bring six trial glasses near their measured densities. So fast a quench leaves more disorder than a real glass has, and the composition may really crystallise or unmix.", "cell": "Number 5 of 6. One cell's values scatter about the glass's.", "atoms_in_the_cell": {"Ge": 20, "Sb": 20, "Si": 14, "Te": 46}, "structure": {"method": "A learned potential's quench, last relaxed in r²SCAN+rVV10 by our DFT code.", "cubic_cell_side_angstrom": 14.901, "positions_angstrom": {"Ge": [[8.48, 7.61, 14.01], [2.6, 0.44, 5.56], [1.33, 0.31, 0.48], [13.39, 0.4, 3.85], [8.25, 3.99, 7.49], [11.44, 3.54, 5.46], [2.42, 8.6, 14.57], [0.25, 13.54, 8.58], [5.13, 5.54, 0.34], [4.68, 1.09, 4.1], [10.02, 7.58, 12.14], [10.84, 12.09, 4.92], [4.31, 12.61, 0.47], [14.38, 13.51, 12.18], [8.96, 6.19, 2.5], [0.21, 7.01, 12.83], [3.65, 6.37, 6.79], [8.18, 2.32, 11.03], [0.65, 1.51, 4.37], [6.15, 9.14, 1.58]], "Sb": [[6.02, 7.14, 13.24], [5.91, 2.83, 8.46], [8.58, 9.78, 0.66], [13.35, 10.29, 10.52], [13.5, 11.26, 13.25], [7.7, 11.91, 4.15], [0.86, 5.57, 2.82], [3.01, 7.53, 4.3], [0.39, 8.37, 5.23], [12.88, 2.21, 10.68], [14.28, 11.34, 5.04], [11.64, 2.29, 3.01], [6.29, 6.88, 10.14], [4.62, 9.56, 5.66], [5.03, 10.95, 3.17], [0.95, 9.42, 11.89], [0.19, 4.06, 5.22], [5.47, 1.23, 1.46], [7.9, 13.59, 12.9], [7.44, 0.5, 9.19]], "Si": [[11.85, 6.35, 12.99], [3.09, 11.55, 6.45], [2.24, 6.86, 8.71], [14.56, 0.44, 13.69], [8.98, 5.49, 0.18], [9.43, 9.83, 9.5], [13.4, 13.76, 1.96], [1.29, 2.04, 2.14], [8.22, 1.15, 4.84], [4.8, 9.03, 14.47], [2.46, 14.5, 7.91], [10.91, 9.66, 11.3], [1.72, 3.14, 8.71], [8.93, 6.52, 10.26]], "Te": [[4.95, 11.19, 13.16], [3.69, 0.23, 14.27], [9.82, 4.13, 9.83], [6.52, 3.04, 4.59], [14.82, 6.98, 7.71], [0.76, 12.81, 1.28], [3.45, 3.32, 2.38], [9.28, 1.16, 13.13], [3.06, 8.82, 10.03], [14.34, 3.59, 1.38], [0.01, 2.6, 12.54], [9.85, 1.65, 6.73], [10.02, 7.67, 8.26], [12.37, 0.15, 0.02], [12.11, 9.91, 6.04], [9.38, 5.23, 4.93], [2.83, 3.79, 6.45], [1.59, 12.83, 10.84], [14.26, 2.5, 8.14], [2.2, 4.96, 10.38], [7.5, 10.56, 6.59], [2.0, 9.44, 2.16], [7.02, 9.71, 10.25], [13.44, 5.8, 11.12], [2.24, 5.94, 14.21], [5.96, 3.72, 11.19], [12.03, 11.72, 2.41], [6.58, 14.22, 5.46], [2.98, 1.26, 9.75], [6.86, 13.55, 0.74], [5.77, 14.51, 11.31], [9.51, 0.39, 2.87], [9.53, 11.94, 8.13], [7.13, 3.78, 14.79], [9.99, 8.58, 2.73], [12.42, 14.36, 10.68], [13.44, 6.96, 3.68], [4.38, 12.83, 8.18], [13.22, 7.75, 14.56], [11.06, 4.3, 14.27], [10.68, 11.48, 13.05], [2.46, 12.98, 4.44], [6.29, 6.71, 2.65], [12.79, 13.82, 5.92], [0.83, 11.04, 7.57], [6.25, 6.44, 7.17]]}}, "density": {"method": "The volume that VASP's r²SCAN+rVV10 gave after the learned potential's quench.", "known_error": "It was about 4% under the measured density in 32 chalcogenide glasses and films.", "g_per_cm3": 5.09}, "thermal_conductivity": {"method": "Calculated by the harmonic theory of Allen and Feldman, in r²SCAN+rVV10 without spin, by our plane-wave PAW DFT code. That relaxed the cell's atoms again at its volume, to 0.003 eV/Å, and found its force constants by perturbation theory, at 300 eV and Γ. They were interpolated to 4×4×4 wavevectors. The long-ranged forces of the Born charges are left out in this cell, where the filled and empty levels at that k-point, which may be a defect's, lie within 0.5 eV, and the levels there are smeared by 0.05 eV. A mode's diffusivity sums its couplings to the others by the heat flux, and we gave that sum's delta function a Gaussian's standard deviation of 0.33 meV, which is four spacings of the lower half of the modes. The modes have Bose–Einstein statistics, and the structure is frozen at every temperature. Anharmonicity, the long free paths of sound waves, any electrons' heat and a film's interfaces are left out.", "known_error": "It usually reads low, and it failed its check on changes. For about 35 chalcogenide glasses and films at room temperature, it gave a median of about 0.75 of the measured value, and 0.6 to 1.15 for eight in ten. Most bulk selenides read about 0.7, as did Ge₂Sb₂Te₅, the best-measured film, while one laboratory's films and two Te-rich glasses mostly read high. It followed the changes among bulk Ge–Ga–Se glasses, but among like tellurides it did worse than assuming none. Other temperatures are unchecked, and many such glasses soften or crystallise below 600 K.", "at_300_k_w_per_m_k": 0.116, "along_x_y_and_z_at_300_k_w_per_m_k": [0.114, 0.12, 0.116], "by_temperature_w_per_m_k": {"100 K": 0.109, "150 K": 0.114, "200 K": 0.115, "250 K": 0.116, "300 K": 0.116, "400 K": 0.117, "500 K": 0.117, "600 K": 0.117}}, "run_times": ["r²SCAN+rVV10 relaxation, perturbation theory and Allen–Feldman sums in our DFT code (100 atoms): 1,068 s on 16 vCPUs (AMD EPYC)."]}